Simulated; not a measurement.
{"formula": "Sr2MgSi2O7", "space_group": "P-42_1m", "property": "dielectric response", "method": {"name": "r²SCAN perturbation theory, at 0 K", "program": "dft", "known_error": "In our tests against measurements, in r²SCAN, electronic permittivities of main-group and closed-shell compounds were typically 4% too high (65 crystals), and static ones under 20 were 4% off (85, mostly measured at room temperature)."}, "notes": ["The indices and the reflectance, at normal incidence, hold well below the gap and above the vibrations, and the polarisability is by Clausius and Mossotti's relation. A single permittivity is a mean over directions, and the single index and the reflectance follow from the mean electronic permittivity. The principal indices are listed lowest first, and the birefringence is their spread.", "Tensors have x along a and y in the plane of a and b, and a Born tensor is that of the atom at its site's listed position, with a row for each direction of the field. An element's sites are numbered in the structure's order.", "The listed frequencies are harmonic, at Γ and transverse, with each degenerate set given once. Stability away from Γ wasn't calculated.", "The static permittivity is for a cell that keeps its shape, so it leaves out any part from a piezoelectric strain.", "The remaining notes are on the crystal's structure and ground state.", "The gap in r²SCAN is typically 20 to 30% too narrow, by our tests."], "caution": "The crystal's structure or ground state is in some doubt; see the notes after the results.", "structure": {"cell": {"a": 8.013, "c": 5.163}, "sites": [["Sr", "4e", 0.1653, 0.6653, 0.492], ["Mg", "2a", 0, 0, 0], ["Si", "4e", 0.3613, 0.8613, 0.0561], ["O", "2c", 0, 0.5, 0.8369], ["O", "4e", 0.3601, 0.8601, 0.7454], ["O", "8f", 0.0794, 0.1899, 0.8019]], "relaxed_in": "r²SCAN", "starting_structure": "a measured one from the Crystallography Open Database"}, "values": {"static_permittivity": 7.83, "electronic_permittivity": 2.71, "ionic_permittivity": 5.12, "refractive_index": 1.65, "principal_refractive_indices": [1.643, 1.643, 1.656], "birefringence": 0.013, "reflectance_below_the_gap": 0.06, "electronic_polarisability_Å3_per_formula_unit": 14.4, "static_permittivity_tensor": [[8.39, 0, 0], [0, 8.39, 0], [0, 0, 6.71]], "electronic_permittivity_tensor": [[2.7, 0, 0], [0, 2.7, 0], [0, 0, 2.74]], "born_charges_e": [{"site": "Sr", "mean": 2.42, "tensor": [[2.37, 0.29, -0.14], [0.29, 2.37, -0.14], [-0.03, -0.03, 2.53]]}, {"site": "Mg", "mean": 1.94, "tensor": [[2.13, -0.02, 0], [0.02, 2.13, 0], [0, 0, 1.56]]}, {"site": "Si", "mean": 2.85, "tensor": [[2.77, 0.09, 0.02], [0.09, 2.77, 0.02], [-0.03, -0.03, 3.0]]}, {"site": "O1", "mean": -1.9, "tensor": [[-2.06, 0.77, 0], [0.77, -2.06, 0], [0, 0, -1.58]]}, {"site": "O2", "mean": -1.78, "tensor": [[-1.53, -0.11, -0.05], [-0.11, -1.53, -0.05], [0, 0, -2.27]]}, {"site": "O3", "mean": -1.76, "tensor": [[-1.66, -0.09, 0.03], [-0.18, -1.99, -0.19], [0.02, -0.11, -1.62]]}], "infrared_active_frequencies_cm-1": [88, 128, 135, 163, 168, 195, 206, 212, 222, 257, 294, 314, 353, 364, 386, 460, 484, 502, 567, 600, 609, 667, 841, 903, 924, 970, 994, 1007], "permittivity_that_each_adds": [0.14, 0.08, 1.67, 0.52, 0.07, 0.17, 0.45, 0.32, 0.17, 0.14, 0.06, 0.0, 0.02, 0.0, 0.23, 0.48, 0.01, 0.0, 0.02, 0.01, 0.11, 0.0, 0.08, 0.01, 0.16, 0.03, 0.13, 0.02], "other_optical_frequencies_cm-1": [80, 100, 114, 152, 154, 179, 203, 203, 245, 252, 280, 307, 436, 443, 469, 470, 503, 588, 649, 901, 918, 985, 991], "highest_polar_longitudinal_frequency_cm-1": 1076}, "measured": ["Measured: highest zone-centre phonon 1006 cm⁻¹ (powder, FT-IR absorption in KBr discs).", "Measured: static permittivity 8.3 (polycrystal, microwave measurement)."], "ground_state": {"method": "r²SCAN", "program": "dft", "energy_above_hull_meV_per_atom": 0, "magnetic_order": "none"}, "notes_on_the_results": {"notes": ["Of the 5.12 that the ions add to the mean permittivity, 1.67 comes from the vibration at 135 cm⁻¹ (kinetic energy 47% Sr, 37% O and 12% Si), 0.52 from that at 163 cm⁻¹ (76% Sr and 18% O) and 0.48 from that at 460 cm⁻¹ (71% O and 24% Si). The lowest vibration that adds 0.1 or more is at 88 cm⁻¹ (58% Sr and 32% O), and adds 0.14. The polar vibrations' mean frequency, weighted by what each adds and taken over inverse squares, is 173 cm⁻¹.", "The lowest optical vibration's kinetic energy is 96% Sr, and the highest one's 78% O and 22% Si.", "The remaining notes are on the crystal's structure and ground state.", "Learned potentials relaxed some other structures of this formula and put them higher, and DFT didn't calculate them, so one may still be lower."]}, "run_times": {"this_property": ["r²SCAN DFPT Γ-point phonons, permittivity and Born charges with their ground state (24 atoms, 24 k-points, further k-points of its own for the field's response): 62 s on 16 vCPUs (AMD EPYC)."]}}